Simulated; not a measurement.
{"formula": "Sc3CoPt2", "space_group": "Cmmm", "property": "orbital make-up of the electronic states", "method": {"name": "r²SCAN, with Löwdin's projections of the states", "program": "our DFT code", "known_error": "In our tests on 61 crystals, our DFT code and VASP agreed within 0.05 eV on a centre and 1 point on a share nine times in ten, but another choice of orbitals often changes a share by 10 to 60% of itself, and typically moves a centre by 0.1 eV, or by 0.3 for an early metal's d and 0.7 for a metal's p."}, "notes": ["Our DFT code projects the states on free atoms' orbitals, made orthogonal by Löwdin's method, and our own script averages over energy, so counts and shares are approximate.", "A shell's centre is the mean energy of the middle 80% of its filled states, over all its element's atoms, and its marks are the means around their 10% and 90% points. Its count includes its share of the bonds, so a formally empty shell has one too.", "Energies are from the Fermi level, and states are counted down to −12 eV, or −17 for Sc 3d. A shell may have gaps between its marks, so its centre is a mean and needn't be a level. Weight in a distant band can pull a mark far out, and the centre too.", "Densities of states are of both spins, and are converged to about 5%, except beside narrow peaks and in dips. Those at the Fermi level are averaged over about 0.1 eV, so beside a steep edge they take in its tail.", "The rest of the states lies in shells that aren't named, such as most elements' outer s, or in no orbital, as between the atoms. Most metals' empty p shells aren't projected on, so their neighbours' counts and shares take in part of that weight.", "The d shell of Sc is wide enough to take in part of the neighbours' states, so its weight in the filled states and at the Fermi level can be too high.", "These states are calculated without spin–orbit coupling, which would split Pt 5d.", "The remaining notes are on the crystal's structure and ground state.", "r²SCAN puts the magnetic metals Cr, Fe and Co too low in energy beside many of their compounds, so one that has been made can seem unstable, most of all where that element is among its competing phases.", "r²SCAN can give a metal moments that are too large, or that the real one lacks, and can choose the wrong order."], "values": {"filled_shells": {"Sc 3d": {"electrons_per_atom": 1.9, "centre_eV": -2.61, "lower_mark_eV": -4.9, "upper_mark_eV": -0.5}, "Co 3d": {"electrons_per_atom": 7.8, "centre_eV": -2.13, "lower_mark_eV": -3.5, "upper_mark_eV": -1.2}, "Pt 5d": {"electrons_per_atom": 9.0, "centre_eV": -3.94, "lower_mark_eV": -5.0, "upper_mark_eV": -2.5}}, "states_at_the_fermi_level_per_eV_per_atom": 0.42, "mean_states_per_eV_per_atom_in_ranges_from_the_fermi_level": {"−1.5 to 0 eV": 0.67, "−0.3 to 0 eV": 0.39, "0 to 0.3 eV": 0.45, "0 to 1.5 eV": 0.82}, "shares_at_the_fermi_level_percent": {"Sc 3d": 47, "Pt 5d": 13, "Co 3d": 5, "the rest": 35}, "states_at_the_fermi_level_per_eV_per_atom_of_its_element": {"Sc 3d": 0.39, "Co 3d": 0.14, "Pt 5d": 0.16}}, "structure": {"cell": {"a": 4.605, "b": 13.82, "c": 6.446}, "sites": [["Sc", "4k", 0, 0, 0.2474], ["Sc", "8n", 0, 0.3309, 0.2443], ["Co", "4i", 0, 0.1666, 0], ["Pt", "2b", 0.5, 0, 0], ["Pt", "2c", 0.5, 0, 0.5], ["Pt", "4j", 0, 0.1647, 0.5]], "relaxed_in": "r²SCAN", "starting_structure": "a calculated one from the Alexandria database"}, "ground_state": {"method": "r²SCAN", "program": "our DFT code", "energy_above_hull_meV_per_atom": 2, "magnetic_order": "ferromagnetic"}, "notes_on_the_results": {"notes": ["Within 1.5 eV of the Fermi level the density of states, per eV and atom and averaged over about 0.1 eV, is highest (1.45) at −1.30 eV. It stays above half of that from −1.78 to −0.98 eV, which reaches beyond those 1.5 eV. Within 1.5 eV of the Fermi level it is lowest (0.37) at −0.65 eV."]}, "run_times": {"this_property": ["Our DFT code, r²SCAN single point with density of states (12 atoms, 384 k-points, 2,250-point k-mesh for the density of states, spin-polarised): 2.0 min on 16 vCPUs (AMD EPYC)."]}}